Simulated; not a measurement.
{"step": "O2* → 2 O*", "face": "hexagonal MoSi₂(10-11)", "about": "Part of a network of reactions for the thermal atomic layer deposition of MoSi2 on itself. The slab was cut from the crystal at rev-vdW-DF2's lattice (a = 4.612, c = 6.600 Å), and is 6.8 Å thick, with its lowest 45% of atoms held and Si outermost. In rev-vdW-DF2 it had the lowest surface energy, by only 0.7%, of 24 endings of 6 low-index faces that aren't polar, each in its smallest cell, at chemical potentials midway between those of the film's equilibria with its two neighbouring solids. In rev-vdW-DF2's tests of this slab with Cl, CO and an adatom, a finer k-mesh than the energies' moved an energy of adsorption by up to 0.02 eV (1.5%), a wider cell (where the site was the same) by 0.02 eV (1.3%), and more held layers by 0.03 eV (2.0%), where the percentages are of those energies' mean size. The solid MoSi2 of a cycle's reactions is the usual form, against which this one's static energy is +0.028 eV an atom in rev-vdW-DF2. The film is taken to be this form of the crystal, though it may grow in another, or be amorphous.", "method": "Plane-wave PAW DFT in our DFT code. rev-vdW-DF2 made the structures and vibrations, from starts that learned potentials proposed, and r²SCAN+rVV10, optB88-vdW and RPBE are single points on those structures. optB88-vdW is close kin to rev-vdW-DF2, so their agreement shows little, and RPBE has no dispersion, so it binds large fragments too weakly. A star marks what is adsorbed. Each fragment is alone in its cell on a clean face, where a film that grows is crowded and rough. Energies are electronic, with no zero-point energy unless they say so. The slab is Mo18Si42, with its lowest 27 atoms held, in a cell of 1.07 nm² by 22.5 Å, with a dipole correction. Its k-mesh is 2×2 shifted for structures and 3×3 for energies, which are extrapolated from a Gaussian smearing of 0.2 eV. Each energy had a search for lower electronic states. rev-vdW-DF2's also tested for a magnet, and the other methods have spin only where it found one. Wavenumbers are with the slab held still, so by the reduced mass the stretch of a bond to one of its atoms is too low, by up to about half where that atom is much the lighter. Reactants and products are each at their lowest found, and apart, from runs that aren't among those timed here. For a metal complex that any cycle doses, a whole silane, H2, O2, O3 and N2O, that is only among the forms in which it lands from the gas. Free molecules and solids were relaxed in rev-vdW-DF2 too, in cells and meshes of their own, and each method has one cutoff for them and the slab. Atoms count as bonded within 1.22 times the sum of their covalent radii plus 0.1 Å, and hollows of different stacking aren't told apart.", "search": "The learned potential PET-MAD began 18 scans and 40 guesses with the bonds half made, and refined the lowest, which it also tried at 24 other places. Another learned potential climbed from 32 copies of the lowest tops. DFT tried 3 of the lowest paths, and a lower one may exist. Moves between sites and conformers are taken to be faster than the step. One calculator jumped between all these structures, which is the likely cause of any warning on its trajectory's energy.", "known_errors": ["Against 15 barriers of small molecules on Ru, Rh, Ir and NiAl, derived from measurements (three are those of functionals that match molecular beams, one of them RPBE), the mean absolute error was 0.41 eV (46% of the mean size) in rev-vdW-DF2, 0.50 (55%) in r²SCAN+rVV10, 0.35 (39%) in optB88-vdW and 0.16 (18%) in RPBE. On average rev-vdW-DF2 put the 7 from the gas 0.56 eV (77%) too low, the 5 splittings on the surface 0.29 eV (31%) too low and the 3 recombinations 0.28 eV (22%) too high. In rev-vdW-DF2, 29 differences between them of over 0.2 eV (0.87 on average) were 58% off, and 86% had the right sign. So rev-vdW-DF2 missed our pass mark (0.2 eV and 25%, with differences under 50% off and 85% right in sign). RPBE met it. Trends between faces are barely tested. No measured case had a halogen, a precursor or a large ligand, or was on Mo or a silicide.", "A random 162 steps were searched again on PET-MAD alone, about three times as hard and from another seed. In rev-vdW-DF2 its top was over 0.1 eV lower (about 14% of a typical barrier) in 24, and that much higher in 11. Only 10 of the lower ones were converged saddles that lead to the products, and those were at most 0.5 eV lower.", "As a test of the program alone, VASP made r²SCAN+rVV10 single points on the same structures for 1099 steps of smaller fragments without spin. Its barriers differed from our DFT code's by a mean 0.004 eV (0.6% of their mean size), and by at most 0.03."], "outcome": "The top is a saddle that was converged on DFT's forces, with a negative curvature along its mode. DFT relaxations from its two sides gave the structures before and after it. Those could stop at 0.05 eV/Å, so either may be a shelf and no true minimum.", "top_above_the_reactants_eV": {"rev-vdW-DF2": 0.01, "r²SCAN+rVV10": 0.05, "optB88-vdW": 0.0, "RPBE": 0.02, "range": "0.05 eV, of values near zero (0.05 eV without RPBE)"}, "top_above_the_free_molecule_eV": {"rev-vdW-DF2": -2.84, "r²SCAN+rVV10": -2.82, "optB88-vdW": -2.92, "RPBE": -2.2, "range": "0.72 eV, 27% of their mean size (0.10 eV without RPBE)", "signs": "agree"}, "reaction_energy_eV": {"rev-vdW-DF2": -4.03, "r²SCAN+rVV10": -4.28, "optB88-vdW": -4.07, "RPBE": -3.9, "range": "0.38 eV, 9% of their mean size (0.25 eV without RPBE)", "signs": "agree"}, "rates": {"about": "By transition-state theory, at kT/h over the highest in free energy of the top and the two sides, with no tunnelling, diffusion or count of equivalent paths. Where two fragments meet, a constant is per site, and is to be multiplied by both coverages. The adsorbate's atoms vibrate harmonically on a rigid slab, with imaginary modes and those under 50 cm⁻¹ raised to that, which understates the entropy of what is loosely bound.", "°C": [200, 300, 400], "forward": {"rev-vdW-DF2_zero_point_change_to_the_top_eV": -0.03, "rev-vdW-DF2_prefactor_over_the_top_at_300_°C_per_s": "7.8e+12", "log10_rate_constant_per_s": {"rev-vdW-DF2": [13.0, 13.0, 13.1], "r²SCAN+rVV10": [12.7, 12.7, 12.8], "optB88-vdW": [13.0, 13.1, 13.1], "RPBE": [13.0, 13.0, 13.0], "range": [0.3, 0.4, 0.3], "range_without_RPBE": [0.3, 0.4, 0.3]}}, "backward": {"rev-vdW-DF2_zero_point_change_to_the_top_eV": -0.06, "rev-vdW-DF2_prefactor_over_the_top_at_300_°C_per_s": "2.9e+13", "log10_rate_constant_per_s": {"rev-vdW-DF2": [-29.1, -21.5, -16.3], "r²SCAN+rVV10": [-32.1, -24.1, -18.4], "optB88-vdW": [-29.6, -21.9, -16.6], "RPBE": [-27.8, -20.5, -15.4], "range": [4.3, 3.6, 3.0], "range_without_RPBE": [3.0, 2.6, 2.1]}}, "from_the_gas": {"about": "Of an ideal gas that is trapped at every collision, and then either leaves or takes this step, on 15 sites a nm².", "collisions_per_site_and_s_at_10_Pa": [14000.0, 13000.0, 12000.0], "log10_chance_per_collision": {"rev-vdW-DF2": [0.0, 0.0, 0.0], "r²SCAN+rVV10": [0.0, 0.0, 0.0], "optB88-vdW": [0.0, 0.0, 0.0], "RPBE": [0.0, 0.0, 0.0], "range": [0.0, 0.0, 0.0], "range_without_RPBE": [0.0, 0.0, 0.0]}}}, "in_rev-vdW-DF2": {"apart": {"O2*": "O to 1 Si (×2)", "O*": "O to 2 Si"}, "along_the_path": {"before": {"eV_against_the_top_on_the_structures_mesh": -0.02, "parting_O1–O2_Å": 1.52, "bonded": "O to 1 Si (×2)"}, "top": {"eV_against_the_top_on_the_structures_mesh": 0.0, "parting_O1–O2_Å": 1.62, "bonded": "O to 1 Si (×2)"}, "after": {"eV_against_the_top_on_the_structures_mesh": -4.35, "parting_O1–O2_Å": 2.67, "bonded": "O to 1 Mo and 1 Si; O to 2 Si"}}, "at_the_top": {"bonds_to_the_slab_Å": {"O1–Si(s)": [1.68], "O2–Si(s)": [1.67]}, "own_bonds_Å": {"O1–O2": 1.62}, "bader_charge_e": -1.76, "bader_charges_e": {"O1": -0.88, "O2": -0.88}, "work_function_eV": {"clean": 5.07, "with_it": 5.48}, "largest_move_of_a_slab_atom_Å": 0.26, "wavenumbers_cm-1": "349i 114 164 230 573 637", "structure_Å": "O1 0.00 0.00 1.41; O2 -1.53 0.54 1.41; Si(s) 0.43 -0.79 -0.02; Si(s) -1.66 1.20 -0.11"}}, "doubts": ["Some of these results are doubtful; see the notes after them."], "notes_on_the_results": {"doubts": ["The minimum just after the top lies 0.32 eV below the products apart, so the way back from there is that much higher.", "On PET-MAD the molecule broke as it landed in 38 of 40 tries, so it probably also has a faster way to split than this one."]}, "run_times": ["a search for a fragment's poses with the learned potential PET-MAD (62 atoms): 273 s on 16 vCPUs (AMD EPYC).", "a search for a step's saddles with the learned potential PET-MAD (62 atoms): 1,026 s on 16 vCPUs (Intel Xeon).", "rev-vdW-DF2 search for a saddle and its ends in our DFT code, with the learned potential PET-MAD choosing the steps, 2 runs (62 atoms): 252 to 530 s each on 16 vCPUs (AMD EPYC).", "rev-vdW-DF2 relaxation of a slab in our DFT code (60 atoms): 35 s on 16 vCPUs (Intel Xeon).", "rev-vdW-DF2 single point on a slab in our DFT code, with a search for lower electronic states, 3 runs (60 to 62 atoms): 17 to 202 s each on 16 vCPUs (AMD EPYC).", "r²SCAN+rVV10 single point on a slab in our DFT code, with a search for lower electronic states, 2 runs (60 to 62 atoms): 61 to 63 s each on 16 vCPUs (AMD EPYC).", "optB88-vdW single point on a slab in our DFT code, with a search for lower electronic states, 2 runs (60 to 62 atoms): 27 to 101 s each on 16 vCPUs (Intel Xeon).", "RPBE single point on a slab in our DFT code, with a search for lower electronic states, 2 runs (60 to 62 atoms): 17 to 34 s each on 16 vCPUs (AMD EPYC, Intel Xeon).", "searches for saddles and their ends with a learned potential, and not DFT (62 atoms): 21 s on one shared H100.", "rev-vdW-DF2 force constants of an adsorbate by finite differences in our DFT code (62 atoms): 359 s on 16 vCPUs (Intel Xeon)."]}